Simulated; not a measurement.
{"formula": "Rb2EuBr5", "space_group": "Pnma", "property": "magnetic ground state among collinear orders", "method": {"name": "r²SCAN+rVV10", "program": "dft", "known_error": "On compounds whose moments are Eu's in our tests, it told rightly whether a magnet has a net moment or is an antiferromagnet in 40 of 65, gave a net moment to 25 of the 51 antiferromagnets, and gave moments to all 6 that have no magnetic order. Its competing phases and elements may have used any of our builds. Put on one zero, their energies agreed within 0.13 meV per atom in nine of ten, but about one magnetic run in fifty ended in another state."}, "notes": ["The moments are spins alone, and a site's is that within a sphere whose radius is about 0.4 of its atom's shortest bond.", "A label such as Br1 counts that element's sites, in the structure's order.", "r²SCAN puts Eu's filled 4f levels too high, which narrows the gap of a compound of divalent Eu or closes it, and its volume can be 5% too small. It also binds trivalent Eu too weakly, by about 0.6 eV for each Eu atom beyond its usual error, in our test against measurement.", "Beside the open 4f shell of trivalent Ce, Eu or Yb, the gap in r²SCAN+rVV10 usually opens at the 4f levels, and was 4 to 8 times too narrow in our tests on five oxides."], "caution": "Some of these results are doubtful; see the notes after them.", "values": {"magnetic_order": "ferromagnetic", "kind_of_order_is_decided_in_this_method": false, "net_moment_μB_per_formula_unit": 6.0, "magnetisation_T": 0.26, "site_moments_μB": {"Eu": 6.31, "Br1": -0.08, "Br2": -0.05, "Br3": -0.07, "Br4": -0.08}, "list_of_orders": [{"order": "parallel spins", "energy_meV_per_magnetic_atom": 0}, {"order": "spins opposed in none of the Eu–Eu pairs at 4.83 Å and half at 7.40 Å", "energy_meV_per_magnetic_atom": 0.2}, {"order": "spins opposed in half of the Eu–Eu pairs at 4.83 Å and none at 7.40 Å", "energy_meV_per_magnetic_atom": 1.1}, {"order": "spins opposed in half of the Eu–Eu pairs at 4.83 Å and all at 7.40 Å", "energy_meV_per_magnetic_atom": 1.2}, {"order": "spins opposed in all of the Eu–Eu pairs at 4.83 Å and none at 7.40 Å", "energy_meV_per_magnetic_atom": 3.4}]}, "structure": {"cell": {"a": 13.44, "b": 9.4, "c": 8.402}, "sites": [["Rb", "8d", 0.1689, 0.0091, 0.0742], ["Eu", "4c", 0.0044, 0.25, 0.5655], ["Br", "4c", 0.0073, 0.25, 0.9207], ["Br", "4c", 0.1882, 0.25, 0.3903], ["Br", "4c", 0.2949, 0.25, 0.8529], ["Br", "8d", 0.0712, 0.5423, 0.6724]], "relaxed_in": "r²SCAN+rVV10", "starting_structure": "a guess, made by putting other elements into another crystal's structure, and relaxing or resizing it with learned potentials"}, "ground_state": {"method": "r²SCAN+rVV10", "program": "dft", "energy_above_hull_meV_per_atom": 0}, "notes_on_the_results": {"notes": ["By their coarse meshes of k-points, the list's energies can be several meV off.", "Its Eu has a moment of about 6 μB, which marks it as trivalent, or nearly so. The real trivalent ion has no moment in its ground state, since its orbital moment, which is left out here, cancels its spin. r²SCAN+rVV10 also puts its one empty majority-spin 4f level at or just above the Fermi level, which closes any real gap or makes it far too narrow.", "The magnetic order is undecided, since the lowest states are too close to rank with confidence. One of them has opposed spins and no net moment, and the values are for another.", "This is the lowest state found from nine collinear starts. The list's distances and energies, per Eu, are from rougher runs with fewer k-points, on the structure relaxed from parallel spins. With the full k-points, and relaxed only where that promised a gain, the best other state lies 0.2 meV per Eu higher. The list leaves out further states, from +1.2 up."]}}